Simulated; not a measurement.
{"formula": "Ni5Ru", "space_group": "Cmmm", "property": "Mössbauer parameters", "of": {"nucleus": "99Ru"}, "method": {"name": "r²SCAN", "program": "dft", "known_error": "In our tests its isomer shifts missed 11 measured ones by 0.06 mm/s on average, of a range of 1.9."}, "notes": ["The parameters are for atoms at rest. Velocities are for the γ ray of 89.4 keV. The coupling is eQVzz, for the excited level's tabulated quadrupole moment Q of +231 mb (Stone, IAEA, INDC(NDS)-0833, 2021).", "The hyperfine field rests on the calculated magnetic order, leaves out its orbital and dipolar parts, which can be as large, and isn't given as a value. In our tests on two oxides, with parallel spins, it was 0.9 and 2.9 times the measured one.", "The isomer shift is against Ru metal, from the density at the nucleus by a straight line that is fitted to the measured shifts of 11 sites. Four of those are complex ions, which we calculated in salts of our own choice. We haven't compared this nucleus's calculated couplings with measured ones.", "The gradients are those of the magnetic state, whose order, uneven filling of the orbitals or slight distortion can give a site a gradient or an asymmetry that the structure's symmetry forbids.", "Where the asymmetry is near 1, the signs and Vzz's axis say little.", "The remaining notes are on the crystal's structure and ground state.", "r²SCAN can give a metal moments that are too large, or that the real one lacks, and can choose the wrong order."], "caution": "The crystal's structure or ground state is in some doubt; see the notes after the results.", "structure": {"cell": {"a": 3.574, "b": 10.601, "c": 3.564}, "sites": [["Ni", "2a", 0, 0, 0], ["Ni", "4i", 0, 0.3302, 0], ["Ni", "4j", 0, 0.1669, 0.5], ["Ru", "2c", 0.5, 0, 0.5]], "relaxed_in": "r²SCAN", "starting_structure": "a calculated one from the Alexandria database"}, "values": {"sites": {"Ru": {"isomer_shift_mm_per_s": -0.06, "quadrupole_coupling_mm_per_s": 0.02, "Vzz_1e21_V_per_m2": 0.28, "asymmetry": 0.82, "Vzz_axis": "along a", "contact_hyperfine_field_T": null}}}, "ground_state": {"method": "r²SCAN", "program": "dft", "energy_above_hull_meV_per_atom": 63, "magnetic_order": "ferromagnetic"}, "notes_on_the_results": {"notes": ["At Ru the calculation gives a contact hyperfine field of −47.4 T, counted as positive along the crystal's net spin moment.", "By Löwdin's projections, Ru's d orbitals hold 7.41 electrons, and dxy + dx²−y² − (dxz + dyz)/2 − dz² is 0.00, with z along the axis of Vzz. These counts move charge from anions to cations, so they compare only between sites with like neighbours, and to about 0.03 electron. A positive imbalance makes Vzz more positive, but uneven p orbitals, which aren't counted, often outweigh it.", "The remaining notes are on the crystal's structure and ground state.", "The ground state leaves out spin–orbit coupling, which is strong on Ru, and can change or remove the moments, and with them the order and any gap."]}, "run_times": {"this_property": ["r²SCAN single point with electric field gradients, 2 runs (6 atoms, spin-polarised): 80 s (2,592 k-points) and 89 s (5,760 k-points) on 16 vCPUs (Intel Xeon).", "r²SCAN single point (6 atoms, 1,344 k-points, spin-polarised): 2.2 min on 4 vCPUs (Intel Xeon).", "Together these used 54 vCPU-minutes."]}}